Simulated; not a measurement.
{"formula": "SrZn2", "space_group": "Imma", "property": "surface energy and work function", "of": {"face": "(1 1 0)", "termination": "half a plane of Sr, with Zn at 0.73 Å beneath it as cut"}, "method": {"name": "r²SCAN on a slab", "program": "dft", "known_error": "In our r²SCAN tests, work functions were 0.2 eV too low on average and up to 0.7 (37 faces of 16 crystals), and five elements' mean surface energies within 21% of measurement; compounds' are untested."}, "notes": ["The surface stress is rough: in our test on one face of a metal, it went from 0.8 to 1.9 N/m with the mesh and the thickness.", "The cut leaves half of one plane on each side, and a face that ends in a whole plane can have very different values.", "The cut breaks 28.9 Sr–Zn (3.21 to 3.52 Å), 8.7 Zn–Zn (2.73 to 2.77 Å) and 2.9 Sr–Sr (3.81 Å) bonds per nm², for the two new faces together.", "The slab is bare and stoichiometric. A learned potential (PET-OMat) chose its cut and starting positions, from which r²SCAN relaxed it. A reconstruction may have been missed, and no other thickness was tried."], "structure": {"cell": {"a": 4.753, "b": 7.712, "c": 7.637}, "sites": [["Sr", "4e", 0, 0.25, 0.0548], ["Zn", "8h", 0, 0.0703, 0.6624]], "relaxed_in": "r²SCAN", "starting_structure": "a measured one from the Crystallography Open Database", "slab": {"atoms": 48, "thickness_A": 16.2, "surface_cell": {"a": 7.64, "b": 9.06, "gamma": 90.0}}}, "values": {"surface_energy_J_per_m2": 0.91, "work_function_eV": 2.85, "tensile_surface_stress_averaged_over_directions_N_per_m": 0.2, "outer_atoms_move_out_from_slab_middle_A": {"Sr": 0.05}}, "ground_state": {"method": "r²SCAN", "program": "dft", "energy_above_hull_meV_per_atom": 0, "magnetic_order": "none"}, "notes_on_the_results": {"notes": ["Another cut of this face gives 0.86 J/m², as the mean of its two sides.", "Another cut of this face gives 0.87 J/m², as the mean of its two sides."]}, "run_times": {"this_property": ["The learned potential PET-OMat, first guess at the structure, which DFT may not use (6 atoms): 11 s on 4 vCPUs (AMD EPYC).", "The learned potential PET-OMat, screening and relaxations of candidate slabs, 3 runs (at most 112 atoms): from 31 s (1 face) to 3.2 min (12 faces) on 16 vCPUs, summing to 4.2 min.", "r²SCAN relaxation in a fixed cell, 7 runs (cell with vacuum): from 20 s (18 atoms, 64 k-points, 5 steps) to 5.7 min (48 atoms, 28 k-points, 11 steps) on 16 vCPUs (AMD EPYC), summing to 14 min.", "r²SCAN single point, 13 runs: from 15 s (6 atoms, 12×12×12 k-mesh) to 3.5 min (48 atoms, 50 k-points, cell with vacuum) on 16 vCPUs (AMD EPYC), summing to 14 min.", "Together these used 8.5 vCPU-hours.", "These runs were for 7 cuts of its faces together."]}}